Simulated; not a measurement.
{"formula": "SrZn4", "space_group": "I4/mmm", "property": "relaxed structure and formation energy", "method": {"name": "r²SCAN", "program": "dft", "known_error": "On alloys and other crystals with few anions or none in our tests, it missed measured formation enthalpies by 0.05 eV per atom and volumes by 1.5% on average. Its competing phases and elements may have used any of our builds. Put on one zero, their energies agreed within 0.13 meV per atom in nine of ten, but about one magnetic run in fifty ended in another state."}, "notes": ["A learned potential took the relaxation's first steps, and DFT finished it. No distortion of lower symmetry was looked for, except any that an order of spins or orbitals brings, so the crystal may be unstable against one.", "The hull is built from a list of measured and predicted phases of these elements, in the same method. Most of those were relaxed by a learned potential and then loosely by DFT, which in a few left the potential's cell as it was.", "The states at the Fermi level are averaged over about 0.1 eV.", "A label such as Zn1 counts that element's sites, in the structure's order.", "The formation energy is relative to fcc Sr (ferromagnetic in r²SCAN, unlike the real metal; the moments lower that metal by about 8 meV per Sr atom) and hcp Zn.", "Our list of phases has no other structure of this formula, so none was compared."], "values": {"formation_energy_eV_per_atom": -0.239, "energy_above_hull_meV_per_atom": 18, "cohesive_energy_eV_per_atom": 1.78, "band_gap_eV": 0.0, "states_at_fermi_level_per_eV_per_atom": 0.48, "unenhanced_sommerfeld_coefficient_mJ_per_K2_per_mol_of_atoms": 1.13, "density_g_per_cm3": 5.79, "volume_Å3_per_atom": 20.04, "magnetic_order": "none", "dimensions_of_bonding": 3, "is_polar": false, "nearest_neighbours_Å": {"Zn–Zn": 2.56, "Sr–Zn": 3.35}, "neighbours": {"Sr": "16 Zn (8 at 3.35 and 8 at 3.42 Å)", "Zn1": "8 Zn (4 at 2.56 and 4 at 3.08 Å) and 4 Sr at 3.42 Å [distorted cuboctahedron]", "Zn2": "5 Zn (4 at 2.56 and 1 at 2.59 Å) and 4 Sr at 3.35 Å"}, "lowest_mixture_of_other_formulas": [{"formula": "SrZn5", "space_group": "Pnma", "share_of_atoms": 0.8, "formation_energy_eV_per_atom": -0.26, "structure_is_from": "the Materials Project"}, {"formula": "SrZn2", "space_group": "Imma", "share_of_atoms": 0.2, "formation_energy_eV_per_atom": -0.246, "structure_is_from": "the Materials Project"}], "energy_above_that_mixture_meV_per_atom": 18}, "structure": {"cell": {"a": 4.36, "c": 10.539}, "sites": [["Sr", "2a", 0, 0, 0], ["Zn", "4d", 0, 0.5, 0.25], ["Zn", "4e", 0, 0, 0.3769]], "relaxed_in": "r²SCAN", "before_relaxation": {"source": "a calculated one from the Open Quantum Materials Database", "space_group": "I4/mmm", "cell": {"a": 4.338, "c": 10.886}, "sites": [["Sr", "2a", 0, 0, 0], ["Zn", "4d", 0, 0.5, 0.25], ["Zn", "4e", 0, 0, 0.3812]]}}, "notes_on_the_results": {"notes": ["The relaxed crystal is itself among the listed phases, one from OQMD.", "No lower state came from starting with parallel spins."]}, "run_times": {"relaxation_and_ground_state": ["The learned potential PET-MAD, first guess at the structure, which DFT may not use (5 atoms): 13 s on 4 vCPUs (AMD EPYC).", "r²SCAN single point, 5 runs (5 atoms): from 6 s (400 k-points, light settings) to 12 s (128 k-points, spin-polarised) on 4 vCPUs (AMD EPYC), summing to 45 s.", "r²SCAN relaxation, 2 runs (5 atoms): 13 s (400 k-points, 6 steps) and 16 s (864 k-points, 4 steps) on 4 vCPUs (AMD EPYC).", "r²SCAN single point with band energies (5 atoms, 512 k-points, bands at 199 k-points): 18 s on 4 vCPUs (AMD EPYC).", "Together these used 7.0 vCPU-minutes."]}}